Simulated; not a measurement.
{"formula": "AuSbTe", "space_group": "C2/c", "property": "Mössbauer parameters", "of": {"nucleus": "121Sb"}, "method": {"name": "r²SCAN+rVV10", "program": "dft", "known_error": "In our tests its isomer shifts missed 16 measured ones by 0.5 mm/s on average, and its quadrupole couplings missed 83 measured ones of various elements, three of them Sb's, by 10% in the median."}, "notes": ["The parameters are for atoms at rest. Velocities are for the γ ray of 37.13 keV. The coupling is eQVzz, for the ground level's tabulated quadrupole moment Q of −543 mb (Stone, IAEA, INDC(NDS)-0833, 2021).", "The isomer shift is against InSb, from the density at the nucleus by a straight line that is fitted to the measured shifts of 16 sites. In our tests that line put InSb itself at +0.47 mm/s, and not at zero. How well it ranks similar crystals hasn't been tested.", "Spin–orbit coupling is left out, which can move the gradients at and beside Au, Sb and Te. In our tests it moved some heavy elements' by next to nothing, and Bi's in Bi₂Se₃ by over half.", "Where the asymmetry is near 1, the signs and Vzz's axis say little.", "The remaining notes are on the crystal's structure and ground state.", "The ground state's two gaps alone don't show whether spin–orbit coupling has inverted the bands.", "Without spin–orbit coupling, a narrow gap in r²SCAN+rVV10 of a compound of Sb, Te, Hg or Tl can be too wide as well as too narrow."], "structure": {"cell": {"a": 12.053, "b": 4.527, "c": 12.442, "beta": 106}, "sites": [["Au", "8f", 0.1282, 0.2249, 0.1273], ["Sb", "8f", 0.0296, 0.2185, 0.9045], ["Te", "8f", 0.1995, 0.1507, 0.3544]], "relaxed_in": "r²SCAN+rVV10", "starting_structure": "a calculated one from the Open Quantum Materials Database"}, "values": {"sites": {"Sb": {"isomer_shift_mm_per_s": -2.9, "quadrupole_coupling_mm_per_s": 6.36, "Vzz_1e21_V_per_m2": 14.5, "asymmetry": 0.99}}}, "ground_state": {"method": "r²SCAN+rVV10", "program": "dft", "energy_above_hull_meV_per_atom": 0, "magnetic_order": "none"}, "notes_on_the_results": {"notes": ["At Sb the asymmetry is so near 1 that the quadrupole coupling and Vzz have no sign.", "By Löwdin's projections, Sb's valence shell holds 1.85 s and 3.19 p electrons, of which the p orbital along the axis of Vzz holds 1.18 electrons, and the two across it 1.01 each on average. These counts move charge from anions to cations, so they compare only between sites with like neighbours, and to about 0.03 electron. In our tests an imbalance of under 0.2 electron followed the gradient poorly. In a few test crystals an s electron was worth about −19 mm/s of shift, and a p electron +1."]}, "run_times": {"this_property": ["r²SCAN+rVV10 single point with electric field gradients (12 atoms, 120 k-points): 10 s on 16 vCPUs (AMD EPYC).", "r²SCAN+rVV10 single point (12 atoms, 120 k-points): 11 s on 16 vCPUs (AMD EPYC).", "Together these used 5.6 vCPU-minutes."]}}